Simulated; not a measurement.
{"conductor": "CoSi2 (fluorite)", "grain_boundary": "asymmetric 61.9° boundary (1 -5 5)/(-7 -1 1) (Σ17)", "guest": "O", "series": ["One O atom in each repeat of the asymmetric 61.9° boundary (1 -5 5)/(-7 -1 1) (Σ17) of CoSi2 (fluorite)"], "method_of_the_energies": "Plane-wave PAW DFT in our DFT code, at 0 K, without vibrations or spin–orbit coupling. The periodic cell has 236 atoms, and two boundaries about 15 Å apart, which an inversion makes alike. r²SCAN relaxed its atoms (to 0.015 eV/Å, on a coarser mesh, and without the program's test for saddles) and its third vector. The energies are single points on a mesh of 20 k-points in the whole zone, in a single layer along the normal, with a Gaussian smearing of 0.15 eV extrapolated to none, and with the search for lower electronic states on. Those in PBEsol and RPBE are on r²SCAN's structures, scaled evenly to each method's own bulk volume. The plane waves fade out smoothly around 540 eV in r²SCAN, 510 eV in PBEsol and 510 eV in RPBE. The segregation energy is the cost of moving the guest to the boundary from the perfect crystal, so a negative one favours the boundary. In the perfect crystal the guest is taken as an added atom, and has the lowest of 3 forms that r²SCAN relaxed, in holes that a learned potential proposed, or from starts based on forms that our separate searches had found in other cells. That cell is fixed, and has 144 sites and 80 k-points. Any of the host's formula units that are gained or lost count at the bulk's energy. The clean boundary has the same cutoffs and k-points.", "method_of_the_resistance": "Landauer transmission at zero bias between two semi-infinite perfect crystals, from plane-wave PAW DFT in our DFT code, in r²SCAN, PBEsol and LAK (the meta-GGA of Lebeda, Aschebrock and Kümmel), all on one structure. The junction's potential comes from a slab of 358 atoms, with about 15 Å or more of each crystal, k-points that span 38 Å or more, a Gaussian smearing of 0.1 eV and no search for lower electronic states. Each crystal's potential comes from a bulk run of its own. The plane waves fade out smoothly around 540 eV in r²SCAN, 510 eV in PBEsol and 570 eV in LAK. The conductance per area, G, is averaged over the electrons' energies at 300 K, with the atoms at rest, and is summed over 58 inequivalent k-points in r²SCAN, on a fixed mesh of 14×8. With G₁ and G₂ the perfect crystals' ballistic conductances, the specific resistance is 1/G − (1/G₁ + 1/G₂)/2, a formula that takes the arriving electrons' directions to be randomised. 1 fΩ m² is 10⁻¹⁵ Ω m². The junction is one boundary of the periodic cell, cut midway to the next on each side, and not relaxed again. The program's second, refined self-consistent run was left out.", "structure_found_by": "The clean boundary is the lowest that r²SCAN relaxed after a search on learned potentials. The learned potential PET-MAD relaxed one O atom in each of 222 of the boundary's holes, which gave 77 unlike sites that lie within 4 Å of its plane and beside a disturbed atom. This series takes that potential's three lowest, and others spread evenly over its ranks. This one was number 2 from the lowest, and r²SCAN relaxed it, with no annealing. The guests repeat with the cell.", "tests": "For three lone O and C atoms at such boundaries in Ru and Cu, finer meshes at the boundary changed the segregation energy by at most 0.025 eV (2.5%). A finer sum over k-points, with 15 Å of each crystal in place of 11, changed the added resistance by at most 3% of itself. Thicker grains weren't tested with a guest. Without one, grains about 1.7 times as thick changed the resistance by 7% in MoSi2, by 4% in Cu and by under 2% in seven other conductors. On 15 ordered grain boundaries in 11 conductors, 25 Å of each crystal in the slab changed the resistance by at most 0.5%. As a second code, SIESTA with TBtrans repeated 21 of our smaller general boundaries and faults in PBEsol, on the same structures and by the same formula. Of those, 9 had guests, and all were drawn at random. Our DFT code's whole resistance differed from SIESTA's by a median 0.9%, and by at most 19%.", "lab_check": "We found no usable measurement of what a known amount of an impurity adds to a boundary's resistance. On elemental metals' clean boundaries this method missed its lab check, as in earlier studies, since real polycrystals resisted up to several times as much. These energies haven't been compared with measurements.", "geometry": {"chosen": "At random, from the boundaries with unlike planes on the two sides that fit a small periodic cell, are turned by over 15° and lie over 10° from a symmetric one, leaving out those near Σ3 to Σ11. It stands for a general boundary, but isn't a draw from a real film's.", "lower grain": {"plane": "(1 -5 5)", "along_x": "[0 -1 -1]"}, "upper grain": {"plane": "(-7 -1 1)", "along_x": "[0 -1 -1]"}, "disorientation_deg": 61.9, "that_smallest_equivalent_rotation's_axis_from_the_boundary's_normal_deg": 37, "sigma": 17, "largest_strain_of_either_grain_in_the_plane_percent": 0.0, "r²SCAN_lattice_constants_A": [5.316, 5.316, 5.316]}, "doubts": ["Some of these results are doubtful; see the notes after them."], "guests_per_nm2": 0.99, "segregation_energy_eV": {"r²SCAN": -1.08, "PBEsol": -1.04, "RPBE": -1.07}, "resistance": {"r²SCAN": {"specific_resistance_fOhm_m2": 3.19, "conductance_per_fOhm_m2": 0.2251, "perfect_crystal's_ballistic_conductance_per_fOhm_m2": {"lower grain": 0.8, "upper grain": 0.792}, "percent_of_channels_reflected": {"lower grain": 71.9, "upper grain": 71.6}, "percent_that_must_reflect_for_want_of_a_channel_at_the_same_wavevector_of_this_cell": {"lower grain": 6.0, "upper grain": 5.0}, "change_in_the_resistance_on_every_other_k_point_percent": 1.0}, "PBEsol": {"specific_resistance_fOhm_m2": 3.02, "conductance_per_fOhm_m2": 0.2348, "perfect_crystal's_ballistic_conductance_per_fOhm_m2": {"lower grain": 0.806, "upper grain": 0.801}, "percent_of_channels_reflected": {"lower grain": 70.9, "upper grain": 70.7}, "percent_that_must_reflect_for_want_of_a_channel_at_the_same_wavevector_of_this_cell": {"lower grain": 6.0, "upper grain": 5.0}, "change_in_the_resistance_on_every_other_k_point_percent": 1.5}, "LAK": {"specific_resistance_fOhm_m2": 3.35, "conductance_per_fOhm_m2": 0.2165, "perfect_crystal's_ballistic_conductance_per_fOhm_m2": {"lower grain": 0.796, "upper grain": 0.784}, "percent_of_channels_reflected": {"lower grain": 72.8, "upper grain": 72.4}, "percent_that_must_reflect_for_want_of_a_channel_at_the_same_wavevector_of_this_cell": {"lower grain": 6.0, "upper grain": 5.0}, "change_in_the_resistance_on_every_other_k_point_percent": 0.6}}, "its_range_across_methods_as_percent_of_their_mean": 10.6, "resistivity_that_one_such_boundary_across_a_line_every_10_nm_would_add_uOhm_cm": {"r²SCAN": 31.9, "PBEsol": 30.2, "LAK": 33.5}, "the_clean_boundary": {"r²SCAN_energy_J_m2": 1.13, "specific_resistance_fOhm_m2": {"r²SCAN": 2.97, "PBEsol": 2.86, "LAK": 3.09}}, "added_resistance": {"fOhm_m2": {"r²SCAN": 0.22, "PBEsol": 0.16, "LAK": 0.26}, "as_percent_of_the_clean": {"r²SCAN": 7.4, "PBEsol": 5.5, "LAK": 8.5}, "agreement": "Every method has the resistance rise.", "fOhm_m2_on_every_other_k_point": {"r²SCAN": 0.2, "PBEsol": 0.15, "LAK": 0.25}}, "the_boundary": {"about": "In r²SCAN, against the perfect crystal with as many atoms. An atom is disturbed if its dozen or so nearest neighbours lie, as a root mean square, over 0.23 Å from their places on either side, where one of the wrong element counts as missing. Those counts, the distances and the holes are of the host's atoms alone. A guest's neighbours reach to 1.25 times its shortest bond to another element, allowing for the atoms' sizes.", "guests": [{"height_over_the_boundary's_plane_A": 0.6, "neighbours_A": [["Si", 1.73], ["Si", 1.74], ["Si", 1.77]], "Voronoi_volume_A3": 12.4}], "the_guest_in_the_bulk": {"sort": "an added atom, 1.0 Å from a site of Co, which leaves 1 Co over 1 Å from any site", "neighbours_A": [["Si", 1.73], ["Si", 1.73]], "Voronoi_volume_A3": 12.9}, "farthest_that_a_host_atom_moved_A": 0.32, "with_the_guests": {"repeat's_area_A2": 100.9, "excess_volume_A3_per_A2": 0.22, "disturbed_atoms_per_nm2": 67.4, "thickness_of_their_layer_A": 9.1, "change_in_pairs_within_2.48_A_per_nm2": {"Si–Si": 8.9, "Si–Co": -16.8, "Co–Co": 0.0}, "shortest_distances_A": {"Si–Si": {"here": 2.29, "in_the_bulk": 2.66}, "Si–Co": {"here": 2.17, "in_the_bulk": 2.3}, "Co–Co": {"here": 2.57, "in_the_bulk": 3.76}}, "roomiest_hole's_distance_to_its_atoms_A": {"here": 2.32, "in_the_bulk": 2.3}}, "clean": {"repeat's_area_A2": 100.9, "excess_volume_A3_per_A2": 0.18, "disturbed_atoms_per_nm2": 66.4, "thickness_of_their_layer_A": 9.1, "change_in_pairs_within_2.48_A_per_nm2": {"Si–Si": 5.9, "Si–Co": -12.9, "Co–Co": 0.0}, "shortest_distances_A": {"Si–Si": {"here": 2.29, "in_the_bulk": 2.66}, "Si–Co": {"here": 2.17, "in_the_bulk": 2.3}, "Co–Co": {"here": 2.54, "in_the_bulk": 3.76}}, "roomiest_hole's_distance_to_its_atoms_A": {"here": 2.3, "in_the_bulk": 2.3}}}, "structure": {"repeat_in_the_plane_A": [[7.5173, 0.0, 0.0], [1.8793, 13.4211, 0.0]], "lower_crystal": {"fills_the_heights_below_A": 0.0, "vectors_A": [[-3.7586, 0.0, 0.0], [-1.8793, -13.4211, 0.0], [0.0, 5.2632, 0.7443]], "atoms_A": [["Co", 7.517, 10.79, -0.372], ["Si", 5.638, 12.105, -0.186], ["Si", 1.879, 14.737, 0.186]]}, "atoms_between_A": [["Si", 3.761, 1.312, 0.232], ["Si", 7.517, 1.313, 0.236], ["Co", 5.639, 2.672, 0.432], ["Co", 1.879, 2.668, 0.437], ["Si", 7.517, 4.001, 0.727], ["Si", 3.756, 4.004, 0.73], ["Si", 7.525, 6.58, 0.98], ["Co", 5.647, 7.894, 0.988], ["Si", 3.76, 6.587, 0.992], ["Co", 1.881, 7.909, 1.004], ["Si", 3.767, 9.207, 1.222], ["Si", 7.522, 9.215, 1.222], ["Si", 7.519, 11.753, 1.663], ["Si", 3.764, 11.746, 1.666], ["Co", 1.881, 13.055, 1.876], ["Co", 5.638, 13.059, 1.88], ["Si", 5.639, 0.993, 2.012], ["Si", 1.879, 0.993, 2.018], ["Si", 5.639, 3.738, 2.466], ["Si", 1.879, 3.736, 2.473], ["Si", 5.644, 6.499, 2.821], ["Si", 1.879, 6.506, 2.829], ["Co", 7.522, 5.161, 2.864], ["Si", 5.661, 9.027, 2.868], ["Co", 3.757, 5.167, 2.87], ["Si", 1.886, 9.043, 2.89], ["Co", 3.793, 10.126, 3.454], ["Co", 7.514, 10.158, 3.472], ["Si", 1.904, 11.529, 3.555], ["Si", 5.648, 11.558, 3.576], ["Si", 3.747, 0.711, 3.895], ["Si", 7.522, 0.687, 3.903], ["Co", 5.63, 2.011, 4.055], ["Co", 1.873, 2.013, 4.076], ["Si", 3.755, 3.291, 4.191], ["Si", 7.506, 3.286, 4.195], ["Si", 3.762, 6.736, 4.543], ["Si", 7.531, 6.724, 4.545], ["Co", 5.653, 8.001, 4.802], ["Co", 1.887, 8.009, 4.817], ["Si", 3.821, 11.314, 5.361], ["Si", 7.533, 11.337, 5.398], ["Si", 5.678, 0.419, 5.617], ["Co", 1.954, 12.472, 5.703], ["Si", 1.856, 0.509, 5.714], ["Co", 3.753, 4.903, 5.745], ["Co", 7.515, 4.892, 5.751], ["Si", 5.619, 3.6, 5.788], ["Si", 1.877, 3.569, 5.809], ["Co", 5.651, 12.635, 5.842], ["Si", 3.781, 8.94, 6.05], ["Si", 7.526, 8.946, 6.058], ["Si", 5.638, 6.145, 6.195], ["Si", 1.876, 6.147, 6.229], ["Si", 1.912, 10.575, 6.92], ["Si", 5.65, 10.597, 6.922], ["O", 6.241, 1.069, 7.125], ["Co", 5.654, 8.413, 7.335], ["Co", 1.892, 8.39, 7.367], ["Si", 3.503, 0.68, 7.638], ["Si", 0.308, 0.638, 7.671], ["Si", 5.667, 2.58, 7.838], ["Si", 1.859, 2.61, 7.915], ["Si", 3.736, 4.594, 7.992], ["Si", 7.56, 4.574, 7.997], ["Co", 5.623, 12.102, 8.495], ["Co", 1.977, 12.07, 8.515], ["Si", 5.649, 6.469, 8.594], ["Si", 1.888, 6.358, 8.63], ["Si", 7.534, 8.185, 8.821], ["Si", 3.771, 8.18, 8.826], ["Co", 3.793, 2.452, 9.038], ["Co", 7.55, 2.541, 9.168], ["Si", 5.657, 9.936, 9.302], ["Si", 1.905, 9.92, 9.308], ["Co", 5.638, 4.265, 9.517], ["Si", 7.55, 11.832, 9.687], ["Si", 3.802, 11.818, 9.772], ["Co", 3.796, 6.043, 9.815], ["Co", 7.494, 6.051, 9.821], ["Si", 3.781, 0.286, 10.125], ["Si", 7.545, 0.303, 10.133], ["Si", 5.666, 2.026, 10.454], ["Si", 1.922, 2.125, 10.504], ["Co", 7.541, 9.675, 10.565], ["Co", 3.78, 9.659, 10.581], ["Si", 3.694, 3.952, 10.851], ["Si", 7.618, 4.0, 10.905], ["Si", 1.898, 5.809, 11.195], ["Si", 5.645, 5.881, 11.254], ["Co", 5.66, -0.013, 11.39], ["Co", 1.906, 0.026, 11.404], ["Si", 7.534, 7.621, 11.566], ["Si", 3.778, 7.608, 11.57], ["Si", 5.661, 9.462, 11.918], ["Si", 1.899, 9.462, 11.92], ["Co", 5.652, 3.707, 12.039], ["Co", 1.912, 3.698, 12.172], ["Si", 7.545, 11.279, 12.264], ["Si", 3.786, 11.289, 12.276], ["Si", 5.664, 13.145, 12.696], ["Si", 1.9, 13.148, 12.697], ["Co", 1.897, 7.363, 12.861], ["Co", 5.658, 7.386, 12.898], ["Si", 5.669, 1.591, 13.047], ["Si", 1.907, 1.588, 13.086], ["Si", 7.517, 3.423, 13.432], ["Si", 3.807, 3.416, 13.433], ["Co", 5.662, 11.035, 13.585], ["Co", 1.908, 11.037, 13.586], ["Si", 5.657, 5.263, 13.794], ["Si", 1.899, 5.272, 13.825], ["Si", 3.773, 7.11, 14.191], ["Si", 7.542, 7.116, 14.192], ["Co", 3.808, 1.315, 14.361], ["Co", 7.527, 1.323, 14.364], ["Si", 1.903, 8.943, 14.551], ["Si", 5.66, 8.954, 14.571]], "upper_crystal": {"fills_the_heights_above_A": 14.733, "vectors_A": [[-3.7586, 0.0, 0.0], [1.8794, -13.4211, 0.0], [0.0, 3.6842, 0.7443]], "atoms_A": [["Co", 5.662, 9.995, 18.827], ["Si", 3.783, 10.258, 17.525], ["Si", 0.024, 10.785, 14.92]]}}, "notes_on_the_results": {"doubts": ["Atoms in the middle between the two boundaries lie up to 0.2 Å from the crystal's sites, so the junction is strained where it meets the perfect crystals, and a longer cell may give other values.", "In r²SCAN, PBEsol and LAK: a crystal's potential in the slab strays from its bulk's by over 0.15 eV somewhere, so the slab may be too short."]}, "run_times": ["relaxations of the guest in the boundary's holes, on the learned potential PET-MAD (236 atoms): 1,407 s on 32 vCPUs (Intel Xeon).", "r²SCAN relaxation of the boundary with its guest, in our DFT code (236 atoms): 329 s on 16 vCPUs (Intel Xeon).", "r²SCAN single points of the grains' perfect crystals, in our DFT code (3 atoms): 8 s on one H200.", "r²SCAN relaxation of the clean boundary, in our DFT code (234 atoms): 9 s on one H200.", "relaxations of the guest in the perfect crystal's holes, on the learned potential PET-MAD (145 atoms): 245 s on 32 vCPUs (AMD EPYC).", "r²SCAN relaxation of the guest in the perfect crystal, in our DFT code, 2 runs (145 atoms): 10 to 15 s each on one H200.", "r²SCAN relaxation of the guest in the perfect crystal, in our DFT code (145 atoms): 12 s on one H100.", "r²SCAN single point of the perfect supercell, in our DFT code, 2 runs (144 atoms): 8 to 59 s each on one H200.", "r²SCAN single point of the guest in the perfect crystal, in our DFT code (145 atoms): 60 s on one H200.", "r²SCAN single point of the guest in the perfect crystal, in our DFT code, 2 runs (145 atoms): 66 to 74 s each on one H100.", "PBEsol relaxation of the bulk, in our DFT code (3 atoms): 7 s on 16 vCPUs (AMD EPYC).", "PBEsol single point of the guest in the perfect crystal, in our DFT code (145 atoms): 47 s on one H100.", "PBEsol single point of the perfect supercell, in our DFT code (144 atoms): 26 s on one H200.", "RPBE relaxation of the bulk, in our DFT code (3 atoms): 10 s on 16 vCPUs (AMD EPYC).", "RPBE single point of the guest in the perfect crystal, in our DFT code (145 atoms): 46 s on one H100.", "RPBE single point of the perfect supercell, in our DFT code (144 atoms): 36 s on one H200.", "r²SCAN single point of the bicrystal with its guests, in our DFT code (236 atoms): 2,266 s on 32 vCPUs (AMD EPYC 9755).", "r²SCAN single points of the grains' perfect crystals, in our DFT code (3 atoms): 17 s on one H100.", "PBEsol single point of the bicrystal with its guests, in our DFT code (236 atoms): 684 s on 32 vCPUs (AMD EPYC).", "PBEsol single points of the grains' perfect crystals, in our DFT code (3 atoms): 12 s on one H100.", "RPBE single point of the bicrystal with its guests, in our DFT code (236 atoms): 1,065 s on 32 vCPUs (AMD EPYC 9755).", "RPBE single points of the grains' perfect crystals, in our DFT code (3 atoms): 12 s on one H100.", "r²SCAN single point of the bicrystal, in our DFT code (234 atoms): 55 s on one H100.", "PBEsol single point of the bicrystal, in our DFT code (234 atoms): 28 s on one H100.", "RPBE single point of the bicrystal, in our DFT code (234 atoms): 45 s on one H100.", "r²SCAN transmission in our DFT code, 2 runs (357 to 358 atoms): 184 to 191 s each on one H100.", "PBEsol transmission in our DFT code, 2 runs (357 to 358 atoms): 164 to 174 s each on one H100.", "LAK transmission in our DFT code, 2 runs (357 to 358 atoms): 196 to 200 s each on one H100.", "r²SCAN relaxation of the boundary with its guests taken out again, in our DFT code (234 atoms): 258 s on 16 vCPUs (Intel Xeon 6975P-C)."]}